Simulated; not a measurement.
{"formula": "YAlO3", "space_group": "Pnma", "property": "the elastic constants, and the bulk, shear and Young's moduli", "method": {"name": "small strains, starting from the crystal as relaxed in r²SCAN+D4", "program": "our DFT code", "run_in": "r²SCAN+D4", "as_run": ["Our DFT code strained the relaxed crystal, in r²SCAN+D4."], "in_general": "The cell is strained slightly along each independent direction, its atoms are relaxed, and the elastic constants are read from the stresses, in the ground state's own method and magnetic order. The moduli are Hill's means for a dense polycrystal at 0 K. They say how a perfect crystal gives at first, and nothing of when it yields or breaks. Our DFT code, VASP or ABINIT gives the forces and stresses, and our own scripts fit the constants to them. Outside our DFT code they also relax the atoms, and they correct VASP's stress for its cutoff."}, "notes": ["Our DFT code strained the relaxed crystal, in r²SCAN+D4."], "structure": {"cell": {"a": 5.311, "b": 7.361, "c": 5.17}, "sites": [["Y", "4c", 0.0524, 0.25, 0.4881], ["Al", "4a", 0, 0, 0], ["O", "4c", 0.4786, 0.25, 0.5838], ["O", "8d", 0.2067, 0.5442, 0.7064]], "relaxed_in": "r²SCAN+D4", "starting_structure": "a calculated one from the Materials Project"}, "values": {"bulk_modulus_in_GPa": 213, "shear_modulus_in_GPa": 128, "Young's_modulus_in_GPa": 319}, "notes_on_the_results": {"notes": ["Elastic constants in GPa (atoms relaxed under strains of about 1%, x along a and y in the plane of a and b): C₁₁ = 322, C₁₂ = 139, C₁₃ = 134, C₂₂ = 365, C₂₃ = 149, C₃₃ = 395, C₄₄ = 149, C₅₅ = 109, C₆₆ = 173.", "A polycrystal, by Hill's mean: bulk modulus 213 GPa, shear modulus 128 GPa, Young's modulus 319 GPa, Poisson's ratio 0.25.", "A scan of these strained cells with the program dftd4 found no sharp step in D4."]}, "run_times": {"this_calculation": ["Our DFT code, r²SCAN+D4 relaxation in a fixed cell for the elastic constants, 7 runs (20 atoms, 96 k-points): from 4 s (1 step) to 15 s (4 steps) on 16 vCPUs, summing to 62 s.", "dftd4, D4 dispersion coefficients under strain (20 atoms): 1 s on 4 vCPUs (Intel Xeon).", "Together these used 17 vCPU-minutes."]}}